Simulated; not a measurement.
{"formula": "CrVI6", "space_group": "C2/c", "property": "magnetic ground state among collinear orders", "method": {"name": "r²SCAN+U+rVV10 (U = 1 eV on Cr and 1 eV on V)", "program": "dft", "known_error": "On oxides and halides with a U in our tests, it told rightly whether a magnet has a net moment or is an antiferromagnet in 158 of 184, missed measured ordered moments by 0.3 μB on average, and gave an order to 10 of 11 that really have none. Its competing phases and elements may have used any of our builds. Put on one zero, their energies agreed within 0.13 meV per atom in nine of ten, but about one magnetic run in fifty ended in another state."}, "notes": ["The moments are spins alone, and a site's is that within a sphere whose radius is about 0.4 of its atom's shortest bond.", "A label such as I1 counts that element's sites, in the structure's order.", "The values with spin–orbit coupling rest on a further run, with no atom moved and the spins started along c. All the others leave it out.", "In our tests on five chlorides and bromides, the gap in r²SCAN with a U was up to 1.5 eV too narrow.", "With spin–orbit coupling a gap in r²SCAN+U+rVV10 is usually too narrow, so it needn't be nearer the real one than the gap without."], "caution": "Some of these results are doubtful; see the notes after them.", "values": {"magnetic_order": "ferromagnetic", "kind_of_order_is_decided_in_this_method": false, "net_moment_μB_per_formula_unit": 5.0, "magnetisation_T": 0.21, "site_moments_μB": {"Cr": 3.19, "V": 2.03, "I1": -0.08, "I2": -0.07, "I3": -0.1}, "with_spin_orbit": {"sizes_of_spin_moments_μB": {"Cr": 3.21, "V": 2.05}, "net_spin_moment_μB_per_formula_unit": 5.04}, "without_it_on_the_same_k_points": {"sizes_of_spin_moments_μB": {"Cr": 3.19, "V": 2.03}, "net_spin_moment_μB_per_formula_unit": 5.0}, "list_of_orders": [{"order": "parallel spins", "energy_meV_per_magnetic_atom": 0}, {"order": "spins opposed in none of the Cr–V pairs at 3.98 Å, none at 4.06 Å and half of the Cr–Cr pairs at 6.69 Å", "energy_meV_per_magnetic_atom": 0.8}, {"order": "spins opposed in none of the Cr–V pairs at 3.98 Å, none at 4.06 Å and all of the Cr–Cr pairs at 6.69 Å", "energy_meV_per_magnetic_atom": 1.5}, {"order": "spins opposed in all of the Cr–V pairs at 3.98 Å, all at 4.06 Å and all of the Cr–Cr pairs at 6.69 Å", "energy_meV_per_magnetic_atom": 26}, {"order": "Cr opposed to V (spins opposed in all of the Cr–V pairs at 3.98 Å, all at 4.06 Å and none of the Cr–Cr pairs at 6.69 Å)", "energy_meV_per_magnetic_atom": 28}]}, "structure": {"cell": {"a": 6.965, "b": 11.982, "c": 13.388, "beta": 90.71}, "sites": [["Cr", "4e", 0, 0.0021, 0.25], ["V", "4e", 0, 0.6634, 0.25], ["I", "8f", 0.1505, 0.1645, 0.8676], ["I", "8f", 0.1747, 0.1585, 0.3692], ["I", "8f", 0.1795, 0.4893, 0.8683]], "relaxed_in": "r²SCAN+U+rVV10 (U = 1 eV on Cr and 1 eV on V)", "starting_structure": "a guess, made by putting other elements into another crystal's structure, and relaxing or resizing it with learned potentials"}, "ground_state": {"method": "r²SCAN+U+rVV10", "program": "dft", "energy_above_hull_meV_per_atom": 3}, "notes_on_the_results": {"notes": ["By their coarse meshes of k-points, the list's energies can be several meV off.", "The magnetic order is undecided, since the lowest states are too close to rank with confidence. One of them has opposed spins and no net moment, and the values are for another.", "This is the lowest state found from 26 collinear starts. The list's distances and energies, per Cr or V atom, are from rougher runs with fewer k-points, on the structure relaxed from parallel spins. With the full k-points, and relaxed only where that promised a gain, the best other state lies 0.8 meV per Cr or V atom higher. In the rougher runs, an opposed order at +1.5 meV per Cr or V atom has a gap in r²SCAN+U+rVV10 that is 0.06 eV wider than parallel spins'. The list leaves out further states, from +7.7 up.", "The electrons with a U may settle in several states, and this is the lowest that a search found in this cell."]}}